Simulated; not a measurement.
{"step": "MoF3* → MoF2* + F*", "face": "Mo(111)", "about": "Part of a network of reactions for the thermal atomic layer deposition of Mo on itself. The slab was cut from the crystal at rev-vdW-DF2's lattice (a = 3.149 Å), and is 9.7 Å thick, with its lowest 50% of atoms held. In rev-vdW-DF2 its surface energy is 8% above that of the lowest face that was tried, (110). In rev-vdW-DF2's tests of this slab with Cl, CO and an adatom, a finer k-mesh than the energies' moved an energy of adsorption by up to 0.03 eV (1.5%), a wider cell (where the site was the same) by 0.010 eV (0.6%), and more held layers by 0.06 eV (3.7%), where the percentages are of those energies' mean size.", "method": "Plane-wave PAW DFT in our DFT code. rev-vdW-DF2 made the structures and vibrations, from starts that learned potentials proposed, and r²SCAN+rVV10, optB88-vdW and RPBE are single points on those structures. optB88-vdW is close kin to rev-vdW-DF2, so their agreement shows little, and RPBE has no dispersion, so it binds large fragments too weakly. A star marks what is adsorbed. Each fragment is alone in its cell on a clean face, where a film that grows is crowded and rough. Energies are electronic, with no zero-point energy unless they say so. The slab is Mo84, with its lowest 42 atoms held, in a cell of 1.20 nm² by 25 Å, with a dipole correction. Its k-mesh is 2×2 shifted for structures and 3×3 shifted for energies, which are extrapolated from a Gaussian smearing of 0.2 eV. Each energy had a search for lower electronic states. rev-vdW-DF2's also tested for a magnet, and the other methods have spin only where it found one. Wavenumbers are with the slab held still, so by the reduced mass the stretch of a bond to one of its atoms is too low, by up to about half where that atom is much the lighter. Reactants and products are each at their lowest found, and apart, from runs that aren't among those timed here. Atoms count as bonded within 1.22 times the sum of their covalent radii plus 0.1 Å, and hollows of different stacking aren't told apart.", "search": "The learned potential PET-MAD began 18 scans and 40 guesses with the bonds half made, and refined the lowest, which it also tried at 24 other places. Another learned potential climbed from 32 copies of the lowest tops. DFT tried 1 of the lowest paths, and a lower one may exist. Moves between sites and conformers are taken to be faster than the step. One calculator jumped between all these structures, which is the likely cause of any warning on its trajectory's energy.", "known_errors": ["Against 15 barriers of small molecules on Ru, Rh, Ir and NiAl, derived from measurements (three are those of functionals that match molecular beams, one of them RPBE), the mean absolute error was 0.41 eV (46% of the mean size) in rev-vdW-DF2, 0.50 (55%) in r²SCAN+rVV10, 0.35 (39%) in optB88-vdW and 0.16 (18%) in RPBE. On average rev-vdW-DF2 put the 7 from the gas 0.56 eV (77%) too low, the 5 splittings on the surface 0.29 eV (31%) too low and the 3 recombinations 0.28 eV (22%) too high. In rev-vdW-DF2, 29 differences between them of over 0.2 eV (0.87 on average) were 58% off, and 86% had the right sign. So rev-vdW-DF2 missed our pass mark (0.2 eV and 25%, with differences under 50% off and 85% right in sign). RPBE met it. Trends between faces are barely tested. No measured case had a halogen, a precursor or a large ligand, or was on Mo or a silicide.", "In all 26 whole reactions that were checked against tabulated enthalpies (of metal halides, carbonyls and RuO₄), all four methods put the way from the gaseous precursor to the film too far uphill, by a mean 1.6 to 1.9 eV a molecule (47% to 57% of the mean size). Their spread doesn't show this error, and how it's shared among the steps is unknown.", "A random 162 steps were searched again on PET-MAD alone, about three times as hard and from another seed. In rev-vdW-DF2 its top was over 0.1 eV lower (about 14% of a typical barrier) in 24, and that much higher in 11. Only 10 of the lower ones were converged saddles that lead to the products, and those were at most 0.5 eV lower.", "As a test of the program alone, VASP made r²SCAN+rVV10 single points on the same structures for 1099 steps of smaller fragments without spin. Its barriers differed from our DFT code's by a mean 0.004 eV (0.6% of their mean size), and by at most 0.03."], "outcome": "The top is a saddle that was converged on DFT's forces, with a negative curvature along its mode. DFT relaxations from its two sides gave the structures before and after it. Those could stop at 0.05 eV/Å, so either may be a shelf and no true minimum.", "top_above_the_reactants_eV": {"rev-vdW-DF2": 0.18, "r²SCAN+rVV10": 0.24, "optB88-vdW": 0.17, "RPBE": 0.1, "range": "0.14 eV, 81% of their mean size (0.07 eV without RPBE)"}, "reaction_energy_eV": {"rev-vdW-DF2": 0.0, "r²SCAN+rVV10": 0.08, "optB88-vdW": -0.01, "RPBE": -0.1, "range": "0.18 eV, of values near zero (0.09 eV without RPBE)", "signs": "differ, but only by RPBE's"}, "rates": {"about": "By transition-state theory, at kT/h over the highest in free energy of the top and the two sides, with no tunnelling, diffusion or count of equivalent paths. Where two fragments meet, a constant is per site, and is to be multiplied by both coverages. The adsorbate's atoms vibrate harmonically on a rigid slab, with imaginary modes and those under 50 cm⁻¹ raised to that, which understates the entropy of what is loosely bound.", "°C": [200, 300, 400], "forward": {"rev-vdW-DF2_zero_point_change_to_the_top_eV": -0.01, "rev-vdW-DF2_prefactor_over_the_top_at_300_°C_per_s": "6.3e+12", "log10_rate_constant_per_s": {"rev-vdW-DF2": [11.0, 11.3, 11.5], "r²SCAN+rVV10": [10.3, 10.8, 11.1], "optB88-vdW": [11.1, 11.4, 11.6], "RPBE": [11.8, 12.0, 12.1], "range": [1.5, 1.2, 1.0], "range_without_RPBE": [0.8, 0.6, 0.5]}}, "backward": {"rev-vdW-DF2_zero_point_change_to_the_top_eV": 0.0, "rev-vdW-DF2_prefactor_over_the_top_at_300_°C_per_s": "2.1e+12", "log10_rate_constant_per_s": {"rev-vdW-DF2": [10.4, 10.8, 11.0], "r²SCAN+rVV10": [10.7, 11.0, 11.2], "optB88-vdW": [10.4, 10.7, 11.0], "RPBE": [10.2, 10.6, 10.9], "range": [0.5, 0.4, 0.3], "range_without_RPBE": [0.3, 0.3, 0.2]}}}, "in_rev-vdW-DF2": {"apart": {"MoF3*": "Mo to 7 Mo; F to 1 Mo (×3)", "MoF2*": "Mo to 7 Mo; F to 1 Mo (×2)", "F*": "F to 1 Mo"}, "along_the_path": {"before": {"eV_against_the_top_on_the_structures_mesh": -0.18, "parting_Mo1–F2_Å": 2.18, "bonded": "Mo to 7 Mo; F to 1 Mo (×3)"}, "top": {"eV_against_the_top_on_the_structures_mesh": 0.0, "parting_Mo1–F2_Å": 3.01, "bonded": "Mo to 7 Mo; F to 1 Mo (×3)"}, "after": {"eV_against_the_top_on_the_structures_mesh": -0.3, "parting_Mo1–F2_Å": 4.23, "bonded": "Mo to 7 Mo; F to 2 Mo; F to 1 Mo (×2)"}}, "at_the_top": {"bonds_to_the_slab_Å": {"Mo1–Mo(s)": [2.47, 2.64, 2.65, 2.65, 2.99, 3.06, 3.06], "F2–Mo(s)": [1.91], "F3–Mo(s)": [2.08], "F4–Mo(s)": [2.08]}, "own_bonds_Å": {"Mo1–F3": 2.14, "Mo1–F4": 2.14}, "bader_charge_e": -1.42, "bader_charges_e": {"Mo1": 0.61, "F2": -0.65, "F3": -0.69, "F4": -0.69}, "work_function_eV": {"clean": 4.27, "with_it": 4.98}, "d_band_centre_of_the_bonded_atoms_when_clean_eV": -0.17, "largest_move_of_a_slab_atom_Å": 0.28, "wavenumbers_cm-1": "54i 92 108 109 139 144 203 237 248 428 448 530", "structure_Å": "Mo1 0.00 0.00 0.90; F2 -1.80 -2.06 2.17; F3 1.74 -0.34 2.09; F4 -0.59 1.68 2.09; Mo(s) -0.04 -0.05 -1.56; Mo(s) -2.57 0.43 -0.70; Mo(s) 0.79 -2.48 -0.69; Mo(s) 1.65 1.90 -0.71; Mo(s) -0.90 2.38 0.16; Mo(s) 2.49 -0.54 0.16; Mo(s) -1.68 -1.93 0.27"}}, "run_times": ["a search for a fragment's poses with the learned potential PET-MAD (88 atoms): 356 s on 16 vCPUs (AMD EPYC).", "a search for a step's saddles with the learned potential PET-MAD (88 atoms): 905 s on 16 vCPUs (Intel Xeon).", "rev-vdW-DF2 search for a saddle and its ends in our DFT code, with the learned potential PET-MAD choosing the steps (88 atoms): 474 s on 16 vCPUs (AMD EPYC).", "rev-vdW-DF2 relaxation of a slab in our DFT code (84 atoms): 71 s on 16 vCPUs (Intel Xeon).", "rev-vdW-DF2 single point on a slab in our DFT code, with a search for lower electronic states, 3 runs (84 to 88 atoms): 55 to 1,444 s each on 16 vCPUs (AMD EPYC, Intel Xeon).", "r²SCAN+rVV10 single point on a slab in our DFT code, with a search for lower electronic states, 2 runs (84 to 88 atoms): 183 to 230 s each on 16 vCPUs (AMD EPYC).", "optB88-vdW single point on a slab in our DFT code, with a search for lower electronic states, 2 runs (84 to 88 atoms): 72 to 81 s each on 16 vCPUs (AMD EPYC, Intel Xeon).", "RPBE single point on a slab in our DFT code, with a search for lower electronic states, 2 runs (84 to 88 atoms): 77 to 168 s each on 16 vCPUs (AMD EPYC, Intel Xeon).", "searches for saddles and their ends with a learned potential, and not DFT (88 atoms): 24 s on one shared H100.", "rev-vdW-DF2 force constants of an adsorbate by finite differences in our DFT code (88 atoms): 469 s on 16 vCPUs (AMD EPYC)."]}